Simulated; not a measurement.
{"formula": "GeTaTe6", "space_group": "C2/m", "property": "relaxed structure and formation energy", "method": {"name": "r²SCAN+rVV10", "program": "dft", "known_error": "On layered crystals in our tests, it missed measured formation enthalpies by 0.08 eV per atom and volumes by 1.9% on average. Its competing phases and elements may have used any of our builds. Put on one zero, their energies agreed within 0.13 meV per atom in nine of ten, but about one magnetic run in fifty ended in another state."}, "notes": ["A learned potential took the relaxation's first steps, and DFT finished it. No distortion of lower symmetry was looked for, except any that an order of spins or orbitals brings, so the crystal may be unstable against one.", "The values with spin–orbit coupling rest on a further run, with no atom moved. All the others leave it out.", "The hull is built from a list of measured and predicted phases of these elements, in the same method. Most of those were relaxed by a learned potential and then loosely by DFT, which in a few left the potential's cell as it was.", "In our tests the cohesive energies of 22 transition metals missed by 0.4 eV per atom on average, and a compound carries its elements' errors in proportion.", "The states at the Fermi level are averaged over about 0.1 eV.", "A label such as Te1 counts that element's sites, in the structure's order.", "The formation energy is relative to diamond Ge, bcc Ta and trigonal Te.", "Our list of phases has no other structure of this formula, so none was compared."], "structure": {"cell": {"a": 14.087, "b": 3.856, "c": 18.009, "beta": 107.08}, "sites": [["Ge", "4i", 0.2193, 0, 0.4083], ["Ta", "4i", 0.2259, 0, 0.2592], ["Te", "4i", 0.0749, 0, 0.1112], ["Te", "4i", 0.1326, 0, 0.651], ["Te", "4i", 0.1912, 0, 0.8226], ["Te", "4i", 0.3294, 0, 0.9799], ["Te", "4i", 0.3798, 0, 0.5408], ["Te", "4i", 0.4246, 0, 0.7414]], "relaxed_in": "r²SCAN+rVV10", "before_relaxation": {"source": "a guess, made by putting other elements into another crystal's structure, and relaxing or resizing it with learned potentials", "space_group": "C2/m", "cell": {"a": 14.761, "b": 3.924, "c": 18.135, "beta": 105.56}, "sites": [["Ge", "4i", 0.2198, 0, 0.408], ["Ta", "4i", 0.2313, 0, 0.2629], ["Te", "4i", 0.0877, 0, 0.1214], ["Te", "4i", 0.1343, 0, 0.653], ["Te", "4i", 0.1905, 0, 0.8175], ["Te", "4i", 0.3399, 0, 0.9715], ["Te", "4i", 0.3709, 0, 0.5354], ["Te", "4i", 0.4174, 0, 0.744]]}}, "values": {"formation_energy_eV_per_atom": -0.187, "energy_above_hull_meV_per_atom": 16, "cohesive_energy_eV_per_atom": 3.62, "band_gap_eV": 0.0, "states_at_fermi_level_per_eV_per_atom": 0.41, "unenhanced_sommerfeld_coefficient_mJ_per_K2_per_mol_of_atoms": 0.98, "density_g_per_cm3": 7.24, "volume_Å3_per_atom": 29.22, "magnetic_order": "none", "formation_energy_with_spin_orbit_eV_per_atom": -0.181, "band_gap_with_spin_orbit_eV": 0.0, "states_at_fermi_level_with_spin_orbit_per_eV_per_atom": 0.4, "dimensions_of_bonding": 2, "is_polar": false, "nearest_neighbours_Å": {"Ge–Te": 2.69, "Ge–Ta": 2.71, "Ta–Te": 2.86, "Te–Te": 2.93}, "neighbours": {"Ge": "7 Te (3 at 2.69 to 2.76 and 4 at 3.24 to 3.45 Å) and 1 Ta at 2.71 Å", "Ta": "1 Ge at 2.71 Å and 7 Te at 2.86 to 2.90 Å", "Te1": "1 Ta at 2.88 Å and 4 Te (2 at 3.09 and 2 at 3.28 Å)", "Te2": "2 Ta at 2.90 Å, 1 Te at 2.96 Å and 2 Ge at 3.24 Å", "Te3": "2 Ta at 2.87 Å and 2 Te at 2.93 and 2.96 Å", "Te4": "5 Te (1 at 2.93, 2 at 3.09 and 2 at 3.19 Å)", "Te5": "3 Ge (2 at 2.69 and 1 at 2.76 Å)", "Te6": "2 Ta at 2.86 Å (85° apart), 2 Te at 3.28 Å and 2 Ge at 3.45 Å"}, "shortest_distances_of_other_pairs_Å": {"Ge–Ge": 3.7, "Ta–Ta": 3.86}, "lowest_mixture_of_other_formulas": [{"formula": "TaTe4", "space_group": "P4/ncc", "share_of_atoms": 0.625, "formation_energy_eV_per_atom": -0.297, "structure_is_from": "the Materials Project"}, {"formula": "GeTe", "space_group": "R-3m", "share_of_atoms": 0.25, "formation_energy_eV_per_atom": -0.069, "structure_is_from": "Alexandria"}, {"formula": "Te", "share_of_atoms": 0.125}], "energy_above_that_mixture_meV_per_atom": 16}, "notes_on_the_results": {"notes": ["Through its 7 Te, Ge shares faces with 2 Ge and 1 Ta, and edges with 2 Ge and 2 Ta. Through its 7 Te, Ta shares faces with 1 Ge and 2 Ta, and edges with 2 Ge.", "The strongest bonds, judged by their lengths, form layers, and the shortest contact between those is Te–Te at 3.94 Å.", "No lower state came from starting with parallel spins."]}, "run_times": {"relaxation_and_ground_state": ["The learned potential PET-MAD, first guess at the structure, which DFT may not use (16 atoms): 19 s on 4 vCPUs (AMD EPYC).", "r²SCAN+rVV10 single point, 4 runs (16 atoms): from 11 s (24 k-points, spin-polarised) to 25 s (80 k-points, spin-polarised, light settings) on 16 vCPUs, summing to 59 s.", "r²SCAN+rVV10 relaxation, 2 runs (16 atoms): 23 s (90 k-points, 10 steps) and 34 s (216 k-points, 7 steps) on 16 vCPUs (AMD EPYC).", "r²SCAN+rVV10 single point with band energies (16 atoms, 108 k-points, bands at 144 k-points): 27 s on 16 vCPUs (AMD EPYC).", "r²SCAN+rVV10 single point with density of states (16 atoms, 48 k-points, 384-point k-mesh for the density of states): 19 s on 16 vCPUs (AMD EPYC).", "r²SCAN+rVV10+SOC single point with density of states (16 atoms, 48 k-points, 384-point k-mesh for the density of states): 86 s on 16 vCPUs (Intel Xeon).", "Together these used 67 vCPU-minutes."]}}